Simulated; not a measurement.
{"formula": "MnCoGa", "space_group": "I4mm", "property": "surface energy and work function", "of": {"face": "(1 0 1)", "terminations": ["half a plane of Mn, with Co at 0.97 Å beneath it as cut", "half a plane of Mn, with Ga at 0.91 Å beneath it as cut"]}, "method": {"name": "r²SCAN on a slab", "program": "dft", "known_error": "In our r²SCAN tests on four faces of Fe and Ni, work functions were 0.25 to 1.0 eV too low, and Fe's mean surface energy matched measurement; other magnets' are untested."}, "notes": ["The slab was started in the crystal's magnetic order, and no other was tried at the face.", "The surface stress is rough: in our test on one face of a metal, it went from 0.8 to 1.9 N/m with the mesh and the thickness.", "The moments are sizes, for each element's outermost atoms, however deep those lie. Each is within a sphere whose radius is about 0.4 of its atom's shortest bond, so a change in that bond at the face changes the value by that alone.", "The cut leaves half of one plane on each side, and a face that ends in a whole plane can have very different values.", "The cut breaks 18.6 Mn–Co (2.53 to 2.81 Å), 18.6 Mn–Ga (2.63 Å), 14.9 Co–Ga (2.51 Å) and 7.4 Mn–Mn (3.04 Å) bonds per nm², for the two new faces together.", "The slab's two sides differ, so its energy and stress are their means, and any pair of numbers is in the order of the terminations.", "The slab is bare and stoichiometric. A learned potential (PET-OMat) chose its cut and starting positions, from which r²SCAN relaxed it, with its middle held. A reconstruction may have been missed, and no other thickness was tried.", "The remaining notes are on the crystal's structure and ground state.", "r²SCAN can give a metal moments that are too large, or that the real one lacks, and can choose the wrong order.", "r²SCAN's large moments on Mn made several metals' volumes over 5% too large in our tests."], "structure": {"cell": {"a": 3.045, "c": 8.286}, "sites": [["Mn", "2a", 0, 0, 0], ["Co", "2a", 0, 0, 0.3393], ["Ga", "2a", 0, 0, 0.6824]], "relaxed_in": "r²SCAN", "starting_structure": "a calculated one from the Alexandria database", "slab": {"atoms": 24, "thickness_A": 11.4, "surface_cell": {"a": 3.04, "b": 8.83, "gamma": 90.0}}}, "values": {"mean_surface_energy_J_per_m2": 1.99, "work_function_eV": [3.93, 3.93], "mean_tensile_surface_stress_averaged_over_directions_N_per_m": 2.0, "outer_atoms_move_out_from_slab_middle_A": [{"Mn": -0.01}, {"Mn": -0.12}], "moment_within_spheres_of_topmost_atoms_μB": [{"Mn": 3.93, "Co": 1.7}, {"Mn": 3.95, "Co": 1.62}], "their_moment_within_spheres_in_the_crystal_μB": [{"Mn": 3.54, "Co": 1.58}, {"Mn": 3.54, "Co": 1.58}]}, "ground_state": {"method": "r²SCAN", "program": "dft", "energy_above_hull_meV_per_atom": 0, "magnetic_order": "ferromagnetic"}, "notes_on_the_results": {"notes": ["Another cut of this face gives 1.91 J/m², as the mean of its two sides."]}, "run_times": {"this_property": ["The learned potential PET-OMat, first guess at the structure, which DFT may not use (3 atoms): 11 s on 4 vCPUs (Intel Xeon).", "The learned potential PET-OMat, screening and relaxations of candidate slabs, 3 runs (at most 96 atoms): from 19 s (1 face) to 79 s (12 faces) on 16 vCPUs, summing to 2.1 min.", "r²SCAN relaxation in a fixed cell (15 atoms, 81 k-points, spin-polarised, cell with vacuum, 5 steps): 4.4 min on 4 vCPUs (Intel Xeon Platinum 8488C).", "r²SCAN single point, 3 runs (spin-polarised): from 57 s (3 atoms, 5,184 k-points) to 5.2 min (15 atoms, 169 k-points, cell with vacuum) on 4 vCPUs (Intel Xeon), summing to 7.3 min.", "r²SCAN relaxation in a fixed cell, 3 runs (spin-polarised, cell with vacuum): from 27 s (12 atoms, 144 k-points, 4 steps) to 70 s (24 atoms, 60 k-points, 5 steps) on 16 vCPUs, summing to 2.7 min.", "r²SCAN single point, 4 runs (spin-polarised): from 36 s to 1.9 min (both of those: 12 atoms, 324 k-points, cell with vacuum) on 16 vCPUs, summing to 4.5 min.", "r²SCAN single point (3 atoms, 7,452 k-points, spin-polarised): 2.9 min on 4 vCPUs (Intel Xeon).", "Together these used 3.5 vCPU-hours.", "These runs were for 4 cuts of its faces together."]}}